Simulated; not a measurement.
{"formula": "Sr7Sn(BO3)6", "space_group": "R-3", "property": "Seebeck coefficient against doping and temperature", "of": {"carriers": "holes"}, "method": {"name": "Boltzmann equation at a constant relaxation time, on HSE06's bands with spin–orbit coupling, as our own script fitted them to its levels and r²SCAN's", "program": "The DFT code and BoltzTraP2 26.3.1", "known_error": "In our only tests with gaps over 1 eV in r²SCAN, on three oxides and TiCoSb, whose gaps reach 2.2 eV, it fell short of all 14 measured coefficients, typically by a third."}, "notes": ["BoltzTraP2 interpolated the bands from 82 k-points that symmetry leaves distinct, and misses further points near the edges by about 3 meV.", "Each mass is that of one parabolic band with as many holes and the same conductivity or Seebeck coefficient.", "The values without an axis are for grains of all orientations side by side.", "While one sign of carrier conducts, the coefficient depends on how the relaxation time changes with energy, and not on its length. The second set of values has scattering in proportion to the density of states, which in doped crystals missed measurements by more, nearly always falling short, and sometimes had the wrong sign.", "Doping only moves the Fermi level in the static crystal's bands, which is crude at 10²¹ per cm³. Phonon drag and polarons are left out, and whether the crystal can be so doped or so heated isn't calculated.", "The remaining notes are on the crystal's structure and ground state.", "The gap in r²SCAN is typically 20 to 30% too narrow, by our tests."], "caution": "Some of these results are doubtful; see the notes after them.", "values": {"net_doping_per_cm3": [1e+18, 1e+19, 1e+20, 1e+21], "seebeck_coefficient_microvolt_per_K": {"300 K": [775, 576, 378, 182], "600 K": [838, 640, 442, 244], "900 K": [867, 669, 471, 272]}, "seebeck_coefficient_with_scattering_by_density_of_states_microvolt_per_K": {"300 K": [768, 570, 373, 185], "600 K": [844, 645, 447, 250], "900 K": [876, 677, 479, 281]}, "seebeck_coefficient_by_axis_microvolt_per_K": {"a": {"300 K": [776, 578, 380, 183], "600 K": [840, 641, 443, 246], "900 K": [868, 670, 472, 273]}, "c": {"300 K": [770, 571, 373, 177], "600 K": [834, 636, 438, 240], "900 K": [864, 666, 467, 269]}}, "conductivity_over_relaxation_time_1e18_per_ohm_m_s": {"300 K": [0.0017, 0.017, 0.17, 1.5], "600 K": [0.0011, 0.011, 0.11, 1.0], "900 K": [0.00085, 0.0085, 0.084, 0.81]}, "conductivity_over_relaxation_time_by_axis_1e18_per_ohm_m_s": {"a": {"300 K": [0.002, 0.02, 0.19, 1.7], "600 K": [0.0012, 0.012, 0.12, 1.2], "900 K": [0.00097, 0.0097, 0.097, 0.93]}, "c": {"300 K": [0.0013, 0.013, 0.13, 1.1], "600 K": [0.00078, 0.0078, 0.078, 0.73], "900 K": [0.0006, 0.006, 0.06, 0.57]}}, "fermi_level_below_the_valence_band_top_eV": {"300 K": [-0.19, -0.13, -0.07, -0.01], "600 K": [-0.43, -0.31, -0.19, -0.07], "900 K": [-0.68, -0.5, -0.32, -0.13]}, "conductivity_mass_in_electron_masses": {"300 K": [16, 16, 17, 19], "600 K": [26, 26, 26, 28], "900 K": [33, 33, 33, 35]}, "seebeck_mass_in_electron_masses": {"300 K": [8.8, 8.8, 8.8, 8.2], "600 K": [7.2, 7.2, 7.2, 7.0], "900 K": [6.0, 6.0, 6.0, 5.8]}, "highest_power_factor_over_relaxation_time_1e10_W_per_m_K2_s": {"300 K": 4.9, "600 K": 6.1, "900 K": 6.0}, "doping_at_that_power_factor_per_cm3": {"300 K": 9e+20, "600 K": 1e+21, "900 K": 1e+21}, "seebeck_coefficient_at_that_power_factor_microvolt_per_K": {"300 K": 191, "600 K": 244, "900 K": 272}, "gap_of_these_bands_eV": 5.69}, "structure": {"cell": {"a": 12.474, "c": 9.245}, "sites": [["Sr", "3a", 0, 0, 0], ["Sr", "18f", 0.0349, 0.4643, 0.3068], ["Sn", "3b", 0, 0, 0.5], ["B", "18f", 0.0561, 0.1953, 0.2453], ["O", "18f", 0.0047, 0.2609, 0.191], ["O", "18f", 0.0294, 0.1559, 0.3903], ["O", "18f", 0.0363, 0.8644, 0.1684]], "relaxed_in": "r²SCAN", "starting_structure": "a calculated one from the Materials Cloud three-dimensional crystals database, as copied in the data set Massive Atomic Diversity"}, "ground_state": {"method": "r²SCAN", "program": "dft", "energy_above_hull_meV_per_atom": 0, "magnetic_order": "none"}, "notes_on_the_results": {"notes": ["The holes are so heavy that they may hop rather than move in bands, which the calculation assumes.", "The bands are r²SCAN's, corrected by a fit to HSE06's own levels at 36 k-points. Near the edges the fit misses a point that is left out of it by about 2 meV, on average.", "The bands have a gap of 5.69 eV, against a gap of 4.58 eV in r²SCAN with spin–orbit coupling.", "Within 0.3 eV of their top, the valence bands have maxima at the zone-boundary point k = (0.5, 0, 0.5) (3 valleys), at the zone-boundary point k = (0, 1, 0.5) (one valley, 0.05 eV lower), at the zone-boundary point k = (0, 1, 0.5) (one valley, shared by 2 bands, 0.13 eV lower), at a point near k = (0.13, −0.03, 0.42) (2 valleys, 0.15 eV lower) and further off at other points. Here k is in the reciprocal axes of the conventional cell. Valleys with a barrier of under 15 meV between them count as one.", "The highest power factor is sought among the dopings of 10¹⁷ to 10²¹ per cm³ that give the coefficient the carriers' own sign, and leave the Fermi level within 0.5 eV of the gap. At 600 and 900 K it is still rising at one of those limits."]}, "run_times": {"this_property": ["r²SCAN+SOC single point with band energies, 7 runs (32 atoms, 3×3×3 k-mesh): from 12 s (bands at 3 k-points) to 47 s (bands at 42 k-points) on 16 vCPUs (AMD EPYC), summing to 3.1 min.", "Gaussian-process model of a hybrid's correction to the bands, 3 runs: 2 s each on 4 vCPUs (AMD EPYC), summing to 6 s.", "HSE06+SOC single point with band energies, 5 runs (32 atoms, 3×3×3 k-mesh, bands at 6 k-points, light settings): 4.2 to 5.2 min each on 16 vCPUs (AMD EPYC), summing to 22 min.", "BoltzTraP2, band interpolation and Boltzmann transport (32 atoms, 19 bands, 82 irreducible k-points): 6 s on 4 vCPUs (AMD EPYC).", "BoltzTraP2, band interpolation and search for valleys (32 atoms, 19 bands, 82 irreducible k-points): 3 s on 4 vCPUs (AMD EPYC).", "Together these used 6.8 vCPU-hours."]}}